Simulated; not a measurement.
{"formula": "ScPd8Bi2", "space_group": "Immm", "property": "plasma frequency and Fermi velocity", "method": {"name": "r²SCAN", "program": "The DFT code and BoltzTraP2 26.3.1", "known_error": "In our tests on 28 metals, its plasma frequencies missed the measured ones by 13% in the median and were mostly too high, most of all in the magnets Fe and FeSn, at 1.7 and 2.6 times the measured."}, "notes": ["BoltzTraP2 interpolated the bands from 1258 irreducible k-points. The sums over the Fermi surface are at 300 K, without spin–orbit coupling. The plasma frequency is Drude's, unscreened. All electrons are taken to have one mean free path λ, which isn't calculated. Correlations that make electrons heavier are left out."], "values": {"plasma_frequency_eV": 3.93, "rms_fermi_velocity_1e5_m_per_s": 5.58, "resistivity_times_mean_free_path_1e-16_ohm_m2": 18.9, "lowest_plasma_frequency_eV": 3.06, "highest_plasma_frequency_eV": 4.78, "resistivity_times_mean_free_path_along_best_axis_1e-16_ohm_m2": 13.4, "resistivity_times_mean_free_path_along_worst_axis_1e-16_ohm_m2": 29.1}, "structure": {"cell": {"a": 3.974, "b": 7.922, "c": 12.331}, "sites": [["Sc", "2a", 0, 0, 0], ["Pd", "4h", 0, 0.2476, 0.5], ["Pd", "4j", 0.5, 0, 0.1562], ["Pd", "8l", 0, 0.2519, 0.1648], ["Bi", "4i", 0, 0, 0.3388]], "relaxed_in": "r²SCAN", "starting_structure": "a calculated one from the Alexandria database"}, "ground_state": {"method": "r²SCAN", "program": "dft", "energy_above_hull_meV_per_atom": 31, "magnetic_order": "none"}, "notes_on_the_results": {"notes": ["The plasma frequency is 4.78 eV along b, 3.74 along c and 3.06 along a, with a root mean square of 3.93. On their own k-mesh, these sums have 0.33 states per eV and atom at the Fermi level.", "The resistivity times λ is 13.4 × 10⁻¹⁶ Ω m² along b, 19.9 along c and 29.1 along a, with a harmonic mean of 18.9."]}, "run_times": {"this_property": ["r²SCAN single point with band energies, 8 runs (11 atoms, 288 k-points): from 9 s (bands at 76 k-points) to 34 s (bands at 629 k-points) on 16 vCPUs, summing to 3.2 min.", "BoltzTraP2, band interpolation and Boltzmann transport, 4 runs (11 atoms, 6 bands): from 5 s (76 irreducible k-points) to 10 s (1,258 irreducible k-points) on 4 vCPUs (AMD EPYC), summing to 25 s.", "Together these used 54 vCPU-minutes."]}}